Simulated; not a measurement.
{"formula": "V2Fe4Al3", "space_group": "P-3m1", "property": "magnetic ground state among collinear orders", "method": {"name": "r²SCAN", "program": "dft", "known_error": "On metals of V to Ni other than oxides and halides in our tests, it told rightly whether a magnet has a net moment or is an antiferromagnet in 82 of 96, made strong magnets' net moments 14% too large on average, and gave moments to 13 of 22 that have no magnetic order. Its competing phases and elements may have used any of our builds. Put on one zero, their energies agreed within 0.13 meV per atom in nine of ten, but about one magnetic run in fifty ended in another state."}, "notes": ["The moments are spins alone, and a site's is that within a sphere whose radius is about 0.4 of its atom's shortest bond.", "A label such as Fe1 counts that element's sites, in the structure's order.", "r²SCAN puts the magnetic metals Cr, Fe and Co too low in energy beside many of their compounds, so one that has been made can seem unstable, most of all where that element is among its competing phases.", "Plain r²SCAN's moments in the antiferromagnetic metals that we tested were about right where the measured ones are large, but 1 to 2 μB too high where those are about 2 μB or less. Plain r²SCAN also gives moments, small or large, to many metals that have no magnetic order."], "caution": "Some of these results are doubtful; see the notes after them.", "values": {"magnetic_order": "antiferromagnetic", "kind_of_order_is_decided_in_this_method": true, "net_moment_μB_per_formula_unit": 0.0, "site_moments_μB": {"V": [0.15, -0.15], "Fe1": [2.04, -2.04], "Fe2": [1.81, -1.81]}, "list_of_orders": [{"order": "the ground state's order (spins opposed in none of the Fe1–Fe1 pairs at 2.54 Å and 1/3 of the Fe2–Fe2 pairs at 2.84 Å)", "energy_meV_per_magnetic_atom": -65}, {"order": "spins opposed in all of the Fe2–V pairs at 2.40 Å, 2/3 at 2.48 Å, 1/3 of the Fe1–V pairs at 2.51 Å, all of the Fe1–Fe1 pairs at 2.54 Å and 1/3 of the Fe2–Fe2 pairs at 2.84 Å", "energy_meV_per_magnetic_atom": -36}, {"order": "spins opposed in all of the Fe2–V pairs at 2.40 Å, 1/3 at 2.48 Å, 2/3 of the Fe1–V pairs at 2.51 Å, none of the Fe1–Fe1 pairs at 2.54 Å and 2/3 of the Fe2–Fe2 pairs at 2.84 Å (0.8 to 1.8 μB on Fe)", "energy_meV_per_magnetic_atom": -31}, {"order": "parallel spins on Fe1 with V and Fe2 opposed (0.4 μB on V and 0.4 to 1.5 μB on Fe)", "energy_meV_per_magnetic_atom": 0}]}, "structure": {"cell": {"a": 4.114, "c": 7.59}, "sites": [["V", "2d", "1/3", "2/3", 0.2112], ["Fe", "2c", 0, 0, 0.339], ["Fe", "2d", "1/3", "2/3", 0.8932], ["Al", "1a", 0, 0, 0], ["Al", "2d", "1/3", "2/3", 0.5707]], "relaxed_in": "r²SCAN", "starting_structure": "a calculated one from the Alexandria database"}, "ground_state": {"method": "r²SCAN", "program": "dft", "energy_above_hull_meV_per_atom": 35}, "notes_on_the_results": {"notes": ["By their coarse meshes of k-points, the list's energies can be several meV off.", "Spins are parallel out to 2.44 Å, and opposed in 1/3 of the Fe2–Fe2 pairs at 2.88 Å and in 1/3 of the Fe1–Fe2 pairs at 2.96 Å.", "This is the lowest state found from 25 collinear starts. The list's distances and energies, per Fe, are from rougher runs with fewer k-points, on the structure relaxed from parallel spins. With the two compared states relaxed and with the full k-points, this state lies 94 meV per Fe below the state whose large Fe spins are parallel. The list leaves out further states, from +1.3 up.", "In its magnetic order, a distortion strains the crystal by up to 1.0% and shifts atoms by up to 0.01 Å, which is averaged out in the structure that is given."]}}